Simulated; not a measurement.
{"conductor": "MoP (WC type)", "space_group": "P-6m2 (187)", "shape": "a free-standing (0001) film with both faces ending in Mo", "atoms_in_the_bare_cut's_repeat": "Mo3P2", "cover_on_the_upper_face": "H", "nominal_thickness_nm_at_r²SCAN's_lattice": 0.8, "series": ["The (0001) films of MoP (WC type) with both faces ending in Mo, with H on the upper face", "Covers on the 0.80 nm (0001) film of MoP (WC type) with both faces ending in Mo"], "about": "The ballistic conductance counts the channels that are open along the current, with the atoms at rest. It's the most that this perfect periodic structure could pass, with ideal contacts, and isn't a resistivity: a real line conducts far less once it's longer than a mean free path, and roughness can scatter its surface's states most.", "method": "Plane-wave PAW DFT in VASP, in r²SCAN, PBEsol, RPBE and PBEsol+SOC, at 450 eV, with the datasets H, P and Mo_pv, about 13 Å of vacuum and no dipole correction. The structure is r²SCAN's, and in PBEsol and RPBE it's scaled evenly to that method's own bulk volume, without being relaxed again. PBEsol+SOC adds spin–orbit coupling to PBEsol's converged potential, without further self-consistency. The self-consistent run, which gives the work function, has a Gaussian smearing of 0.06 eV, and k-points that span 60 Å or more. In its fixed potential we took the bands and their slopes at 126 k-points in r²SCAN. Our own script then continued each level linearly across its cell of that mesh, found the chemical potential at 300 K, and averaged the number of open channels over the electrons' energies. The bulk's values are calculated likewise, along the same direction. The nominal thickness is that of a layer that holds the conductor's atoms at the bulk's mean volume for an atom. The adsorption energy is over the bare film and half of a molecule of H2, at 0 K and with no zero-point energy, so a negative one binds. 1 fΩ m² is 10⁻¹⁵ Ω m², and one quantum is 77.5 µS.", "structure_found_by": "It's a flat cut through the crystal. It keeps r²SCAN's bulk lattice along its plane, in the shortest repeat. PBEsol relaxed all its atoms, both as cut and from a shaken start with no symmetry. The shaken one ended no lower, to within 4 meV, so r²SCAN then relaxed the other. Longer repeats and other packings weren't searched, so it needn't be the lowest form, and a real film might reconstruct or break up. One H atom in each 2 of those repeats was then set on the upper face at 6 places in turn, and the whole film was shaken and relaxed in PBEsol. Those ended up to 0.27 eV apart, and r²SCAN relaxed the lowest, in any symmetry that it nearly had and that cost it no energy. It did the same for the next that was over 0.02 eV higher, and this is the lower of the two. Other coverages, other orders and starts beneath the face weren't tried. The cover has one atom in every 2 repeats of the bare film, or 5.5 per nm². It's perfectly ordered, so it changes the bands but scatters nothing. Its atoms lie 3.2 Å apart, in rows that are 5.6 Å apart and run at 60° to [11-20] and 30° to [1-100]. r²SCAN's relaxation has 0.1 eV of smearing, and k-points that span 40 Å or more. With those it also tried a start with parallel moments and one with mixed signs. The cell is 0.025 eV lower with moments, so it was relaxed again with them, and the other methods start from those. Each method's final run also started from larger moments, whose state is taken, with no further relaxation, if it's over 3 meV lower. Another magnetic order may be lower still. The bare film, with which it's compared, is magnetic.", "tests": "Our sums gave free electrons' exact conductance within 1% in one, two and three dimensions, but they can miscount at a node or a small gap, usually upwards, unless the mesh there is very fine. Several metals' bulk conductances are within about 1% of those that a second code, our DFT code, gave by another method, and CoSi's and CuAl2's within 3%. A finer mesh moved most tested bulks' by at most about 1%. In seven films, of Cu, Ru, Mo, NiAl, MoP, CoSi and NbAs, a cutoff of 600 eV, 5 Å more vacuum, denser k-points or a finer mesh for the bands moved r²SCAN's conductance by at most 1.1%, its excess energy by 0.4% and its work function by 0.03 eV (0.7%). ", "lab_check": "The conductance hasn't been checked against measurements. The work functions missed our check, on 24 clean faces of ten elements, in films of 1.5 nm or more, against Derry, Kern and Worth's recommended values (as arXiv:1902.07811 quotes them). On average r²SCAN's were 0.28 eV (5.9%) off, PBEsol's 0.20 eV (4.2%) and RPBE's 0.41 eV (8.7%), mostly too low, where our mark was 5%. Their changes between faces were 38 to 43% off, against a mark of 35%, though about 89% had the right sign.", "doubts": ["Some of these results are doubtful; see the notes after them."], "results": {"r²SCAN": {"ballistic_conductance_along": {"[11-20]": {"in_quanta_of_2e2_over_h_per_nm_of_width": 5.63, "per_area_of_the_cross_section_per_fOhm_m2": 0.549, "the_bulk's_per_fOhm_m2": 0.6, "over_the_bulk's": 0.916, "over_the_bare_film's": 0.792, "quanta_with_the_chemical_potential_shifted_by_eV": {"-0.2": 7.3, "-0.1": 5.73, "+0.1": 5.82, "+0.2": 5.11}, "percent_in_the_up_spin": 36, "conductivity_over_the_bulk's_if_all_states_had_one_lifetime": 0.418}, "[1-100]": {"in_quanta_of_2e2_over_h_per_nm_of_width": 6.29, "per_area_of_the_cross_section_per_fOhm_m2": 0.613, "the_bulk's_per_fOhm_m2": 0.593, "over_the_bulk's": 1.03, "over_the_bare_film's": 0.863, "quanta_with_the_chemical_potential_shifted_by_eV": {"-0.2": 7.79, "-0.1": 6.48, "+0.1": 6.65, "+0.2": 6.23}, "percent_in_the_up_spin": 41, "conductivity_over_the_bulk's_if_all_states_had_one_lifetime": 0.522}}, "density_of_states_at_the_chemical_potential_per_eV_and_atom_of_the_conductor": 0.804, "the_bulk's_density_of_states": 0.369, "mean_of_the_two_faces'_work_functions_eV": 4.14, "adsorption_energy_eV_per_atom": -0.93, "moments_in_the_atoms'_spheres_muB": {"least": -0.02, "most": 0.31, "sum": 1.28}}, "PBEsol": {"lengths_scaled_by": 0.993, "ballistic_conductance_along": {"[11-20]": {"in_quanta_of_2e2_over_h_per_nm_of_width": 7.87, "per_area_of_the_cross_section_per_fOhm_m2": 0.772, "the_bulk's_per_fOhm_m2": 0.628, "over_the_bulk's": 1.23, "over_the_bare_film's": 0.744, "quanta_with_the_chemical_potential_shifted_by_eV": {"-0.2": 7.49, "-0.1": 8.26, "+0.1": 6.12, "+0.2": 5.25}, "conductivity_over_the_bulk's_if_all_states_had_one_lifetime": 0.465}, "[1-100]": {"in_quanta_of_2e2_over_h_per_nm_of_width": 8.82, "per_area_of_the_cross_section_per_fOhm_m2": 0.865, "the_bulk's_per_fOhm_m2": 0.62, "over_the_bulk's": 1.4, "over_the_bare_film's": 0.827, "quanta_with_the_chemical_potential_shifted_by_eV": {"-0.2": 8.14, "-0.1": 8.59, "+0.1": 6.93, "+0.2": 6.35}, "conductivity_over_the_bulk's_if_all_states_had_one_lifetime": 0.559}}, "density_of_states_at_the_chemical_potential_per_eV_and_atom_of_the_conductor": 1.38, "the_bulk's_density_of_states": 0.384, "mean_of_the_two_faces'_work_functions_eV": 4.19, "adsorption_energy_eV_per_atom": -1.01, "moments_in_the_atoms'_spheres_muB": "none"}, "RPBE": {"lengths_scaled_by": 1.0061, "ballistic_conductance_along": {"[11-20]": {"in_quanta_of_2e2_over_h_per_nm_of_width": 7.41, "per_area_of_the_cross_section_per_fOhm_m2": 0.718, "the_bulk's_per_fOhm_m2": 0.604, "over_the_bulk's": 1.19, "over_the_bare_film's": 0.738, "quanta_with_the_chemical_potential_shifted_by_eV": {"-0.2": 7.42, "-0.1": 7.9, "+0.1": 5.43, "+0.2": 5.04}, "conductivity_over_the_bulk's_if_all_states_had_one_lifetime": 0.44}, "[1-100]": {"in_quanta_of_2e2_over_h_per_nm_of_width": 8.29, "per_area_of_the_cross_section_per_fOhm_m2": 0.803, "the_bulk's_per_fOhm_m2": 0.597, "over_the_bulk's": 1.34, "over_the_bare_film's": 0.811, "quanta_with_the_chemical_potential_shifted_by_eV": {"-0.2": 7.95, "-0.1": 8.34, "+0.1": 6.45, "+0.2": 6.16}, "conductivity_over_the_bulk's_if_all_states_had_one_lifetime": 0.543}}, "density_of_states_at_the_chemical_potential_per_eV_and_atom_of_the_conductor": 1.47, "the_bulk's_density_of_states": 0.408, "mean_of_the_two_faces'_work_functions_eV": 3.94, "adsorption_energy_eV_per_atom": -0.7, "moments_in_the_atoms'_spheres_muB": "none"}, "PBEsol+SOC": {"lengths_scaled_by": 0.993, "ballistic_conductance_along": {"[11-20]": {"in_quanta_of_2e2_over_h_per_nm_of_width": 7.64, "per_area_of_the_cross_section_per_fOhm_m2": 0.75, "the_bulk's_per_fOhm_m2": 0.627, "over_the_bulk's": 1.2, "over_the_bare_film's": 0.742, "quanta_with_the_chemical_potential_shifted_by_eV": {"-0.2": 7.43, "-0.1": 8.17, "+0.1": 5.8, "+0.2": 4.98}, "conductivity_over_the_bulk's_if_all_states_had_one_lifetime": 0.443}, "[1-100]": {"in_quanta_of_2e2_over_h_per_nm_of_width": 8.61, "per_area_of_the_cross_section_per_fOhm_m2": 0.845, "the_bulk's_per_fOhm_m2": 0.619, "over_the_bulk's": 1.36, "over_the_bare_film's": 0.828, "quanta_with_the_chemical_potential_shifted_by_eV": {"-0.2": 8.07, "-0.1": 8.53, "+0.1": 6.7, "+0.2": 6.11}, "conductivity_over_the_bulk's_if_all_states_had_one_lifetime": 0.534}}, "density_of_states_at_the_chemical_potential_per_eV_and_atom_of_the_conductor": 1.37, "the_bulk's_density_of_states": 0.385}}, "agreement_on_the_conductance_per_area": {"[11-20]": {"range_across_methods_as_percent_of_their_mean": 32, "it_is": "above the bulk's in some methods, and below it in others"}, "[1-100]": {"range_across_methods_as_percent_of_their_mean": 32, "it_is": "within 3% of the bulk's in at least one method"}}, "inside_the_film": {"about": "In r²SCAN. The shares of the conductance along [11-20] weigh each state by its projections on the atoms' spheres, which favour d orbitals.", "layers": 5, "spacings_of_the_top_layers_in_the_bulk_and_here_A": [[1.59, 1.488], [1.59, 1.618], [1.59, 1.677]], "the_cover": {"atoms_per_nm2": 5.5, "height_over_the_conductor's_highest_atom_A": 0.72, "bonds_within_1.25_times_its_shortest_A": {"Mo": [2.02, 2.02, 2.02]}, "percent_of_the_conductance": 0.2}, "percent_of_the_conductance_by_layer_from_the_top": [["Mo2", 35.8], ["P2", 1.1], ["Mo2", 30.1], ["P2", 1.2], ["Mo2", 31.6]]}, "structure_in_r²SCAN": {"repeat_A": [[4.8539, 2.8024, 0.0], [-1.618, 2.8024, 0.0]], "currents'_directions": {"[11-20]": [1.0, 0.0, 0.0], "[1-100]": [0.0, -1.0, 0.0]}, "atoms_A": [["Mo", 0.154, 0.088, 7.684], ["P", 1.769, 1.021, 9.095], ["Mo", 0.145, 0.083, 10.772], ["P", 1.759, 1.015, 12.358], ["Mo", 0.177, 0.102, 13.876], ["Mo", 1.767, 2.888, 7.684], ["P", 3.388, 3.824, 9.093], ["Mo", 1.776, 2.893, 10.77], ["P", 3.398, 3.83, 12.42], ["Mo", 1.741, 2.873, 13.878], ["H", -1.46, -0.843, 14.598]], "their_moments_muB": [0.16, -0.02, 0.2, -0.02, 0.3, 0.21, -0.02, 0.21, -0.02, 0.29, 0.0]}, "notes_on_the_results": {"doubts": ["It has moments in r²SCAN, unlike the bulk in these runs. r²SCAN tends to overestimate a metal's moments, so they may be too large or spurious.", "The methods differ by over half on the largest moment, which is part of their spread."]}, "run_times": ["r²SCAN relaxation of a bulk crystal, in VASP, 4 runs (1 to 2 atoms): 13 to 80 s each on 16 vCPUs (AMD EPYC).", "r²SCAN bands of a bulk crystal, in VASP (2 atoms): 307 s on 16 vCPUs (AMD EPYC).", "PBEsol relaxation of a bulk crystal, in VASP, 4 runs (1 to 2 atoms): 6 to 25 s each on 16 vCPUs (AMD EPYC).", "PBEsol bands of a bulk crystal, in VASP (2 atoms): 85 s on 16 vCPUs (Intel Xeon).", "RPBE relaxation of a bulk crystal, in VASP, 4 runs (1 to 2 atoms): 9 to 28 s each on 16 vCPUs (AMD EPYC).", "RPBE bands of a bulk crystal, in VASP (2 atoms): 112 s on 16 vCPUs (AMD EPYC).", "PBEsol bands with spin–orbit coupling of a bulk crystal, in VASP (2 atoms): 344 s on 16 vCPUs (AMD EPYC).", "PBEsol relaxation of a film, in VASP, 10 runs (5 to 11 atoms): 47 to 857 s each on 16 vCPUs (AMD EPYC, Intel Xeon).", "r²SCAN relaxation of a film, in VASP, 6 runs (5 to 11 atoms): 129 to 2,167 s each on 16 vCPUs (AMD EPYC, Intel Xeon).", "r²SCAN single point of a film, in VASP, 10 runs (5 to 11 atoms): 277 to 1,426 s each on 16 vCPUs (AMD EPYC, Intel Xeon).", "r²SCAN bands of a film, in VASP, 2 runs (5 to 11 atoms): 477 to 3,063 s each on 16 vCPUs (AMD EPYC).", "r²SCAN single point of a bulk crystal, in VASP, 2 runs (1 to 2 atoms): 17 to 59 s each on 16 vCPUs (AMD EPYC, Intel Xeon).", "PBEsol bands of a film, in VASP, 2 runs (5 to 11 atoms): 235 to 1,044 s each on 16 vCPUs (AMD EPYC, Intel Xeon).", "PBEsol single point of a film, in VASP, 4 runs (5 to 11 atoms): 99 to 324 s each on 16 vCPUs (AMD EPYC, Intel Xeon).", "PBEsol single point of a bulk crystal, in VASP, 2 runs (1 to 2 atoms): 12 to 16 s each on 16 vCPUs (AMD EPYC, Intel Xeon).", "RPBE bands of a film, in VASP, 2 runs (5 to 11 atoms): 239 to 1,195 s each on 16 vCPUs (AMD EPYC).", "RPBE single point of a film, in VASP, 4 runs (5 to 11 atoms): 124 to 420 s each on 16 vCPUs (AMD EPYC).", "RPBE single point of a bulk crystal, in VASP, 2 runs (1 to 2 atoms): 9 to 16 s each on 16 vCPUs (AMD EPYC).", "PBEsol bands with spin–orbit coupling of a film, in VASP, 2 runs (5 to 11 atoms): 282 to 1,418 s each on 16 vCPUs (AMD EPYC).", "PBEsol relaxation of a film, in VASP, which ended unfinished, 2 runs (11 atoms): 1,330 to 1,349 s each on 16 vCPUs (Intel Xeon).", "r²SCAN relaxation of a molecule, in VASP, 2 runs (2 atoms): 26 to 31 s each on 16 vCPUs (AMD EPYC).", "r²SCAN single point of a molecule, in VASP (2 atoms): 12 s on 16 vCPUs (AMD EPYC).", "PBEsol relaxation of a molecule, in VASP, 2 runs (2 atoms): 6 to 11 s each on 16 vCPUs (AMD EPYC, Intel Xeon).", "PBEsol single point of a molecule, in VASP (2 atoms): 7 s on 16 vCPUs (AMD EPYC).", "RPBE relaxation of a molecule, in VASP, 2 runs (2 atoms): 6 to 25 s each on 16 vCPUs (AMD EPYC).", "RPBE single point of a molecule, in VASP (2 atoms): 8 s on 16 vCPUs (AMD EPYC)."]}